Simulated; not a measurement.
{"formula": "Cu2B2SeS3", "space_group": "C2", "property": "shifts of the vibrations at Γ with pressure", "method": {"name": "harmonic modes at Γ, from force constants by perturbation theory in r²SCAN, in cells with 2% less and more volume, with the shape and atoms relaxed", "program": "The DFT code, with our own scripts for the modes and their slopes", "known_error": "In our tests on 14 insulators without moments, half of 62 measured slopes, all under 10 cm⁻¹ per GPa, were met within 0.4, and nine in ten within 1.1."}, "notes": ["A Grüneisen parameter is −d ln ν/d ln V, and a slope is that times the frequency over the bulk modulus, both at zero pressure and 0 K.", "In our tests, two codes' Grüneisen parameters differed by up to 0.15 for lines above 170 cm⁻¹, and mostly by up to 0.4 for those from 90 to 150, and none under 90 was compared. For a line near 90 cm⁻¹ that pressure softens fast, they were −5.9 and −4.4.", "Polar modes are taken at their transverse frequencies.", "The cell's angles change too, so the axes' changes needn't add up to the volume's.", "The remaining notes are on the crystal's structure and ground state.", "r²SCAN puts Cu's and Ag's filled d levels too high, so such a compound's gap is typically 0.6 to 1.1 eV too narrow, and can close."], "values": {"highest_mode_slope_cm-1_per_GPa": 6.7, "highest_mode_gruneisen_parameter": 1.2, "least_gruneisen_parameter_of_modes_from_50_cm-1": 0.1, "modes": [{"frequency_cm-1": 90, "symmetry": "B", "allowed_in": "Raman and infrared", "gruneisen_parameter": 0.1, "slope_cm-1_per_GPa": 0.1, "kinetic_energy_and_motion": "Cu 76%"}, {"frequency_cm-1": 102, "symmetry": "A", "allowed_in": "Raman and infrared", "gruneisen_parameter": 1.1, "slope_cm-1_per_GPa": 0.9, "kinetic_energy_and_motion": "Cu 78%"}, {"frequency_cm-1": 124, "symmetry": "A", "allowed_in": "Raman and infrared", "gruneisen_parameter": 1.7, "slope_cm-1_per_GPa": 1.8, "kinetic_energy_and_motion": "Cu 95%"}, {"frequency_cm-1": 154, "symmetry": "B", "allowed_in": "Raman and infrared", "gruneisen_parameter": 1.7, "slope_cm-1_per_GPa": 2.2, "kinetic_energy_and_motion": "Cu 54%, Se 30%"}, {"frequency_cm-1": 187, "symmetry": "B", "allowed_in": "Raman and infrared", "gruneisen_parameter": 2.17, "slope_cm-1_per_GPa": 3.5, "kinetic_energy_and_motion": "Cu 54%, S 23%, Se 16%"}, {"frequency_cm-1": 189, "symmetry": "A", "allowed_in": "Raman and infrared", "gruneisen_parameter": 2.18, "slope_cm-1_per_GPa": 3.6, "kinetic_energy_and_motion": "Cu 63%, Se 17%, S 15%"}, {"frequency_cm-1": 238, "symmetry": "B", "allowed_in": "Raman and infrared", "gruneisen_parameter": 1.53, "slope_cm-1_per_GPa": 3.1, "kinetic_energy_and_motion": "Se 57%, Cu 21%, S 18%"}, {"frequency_cm-1": 265, "symmetry": "A", "allowed_in": "Raman and infrared", "gruneisen_parameter": 1.32, "slope_cm-1_per_GPa": 3.0, "kinetic_energy_and_motion": "S 42%, Se 41%"}, {"frequency_cm-1": 294, "symmetry": "B", "allowed_in": "Raman and infrared", "gruneisen_parameter": 1.45, "slope_cm-1_per_GPa": 3.7, "kinetic_energy_and_motion": "S 55%, Se 28%"}, {"frequency_cm-1": 309, "symmetry": "A", "allowed_in": "Raman and infrared", "gruneisen_parameter": 1.38, "slope_cm-1_per_GPa": 3.7, "kinetic_energy_and_motion": "S 85%"}, {"frequency_cm-1": 335, "symmetry": "B", "allowed_in": "Raman and infrared", "gruneisen_parameter": 1.31, "slope_cm-1_per_GPa": 3.8, "kinetic_energy_and_motion": "S 88%"}, {"frequency_cm-1": 350, "symmetry": "B", "allowed_in": "Raman and infrared", "gruneisen_parameter": 1.04, "slope_cm-1_per_GPa": 3.1, "kinetic_energy_and_motion": "S 93%"}, {"frequency_cm-1": 352, "symmetry": "A", "allowed_in": "Raman and infrared", "gruneisen_parameter": 0.93, "slope_cm-1_per_GPa": 2.8, "kinetic_energy_and_motion": "S 88%"}, {"frequency_cm-1": 381, "symmetry": "A", "allowed_in": "Raman and infrared", "gruneisen_parameter": 1.1, "slope_cm-1_per_GPa": 3.6, "kinetic_energy_and_motion": "S 94%"}, {"frequency_cm-1": 399, "symmetry": "B", "allowed_in": "Raman and infrared", "gruneisen_parameter": 1.15, "slope_cm-1_per_GPa": 4.0, "kinetic_energy_and_motion": "S 90%"}, {"frequency_cm-1": 533, "symmetry": "B", "allowed_in": "Raman and infrared", "gruneisen_parameter": 1.82, "slope_cm-1_per_GPa": 8.4, "kinetic_energy_and_motion": "B 79%, S 18%; stretches B–Se and B–S"}, {"frequency_cm-1": 559, "symmetry": "A", "allowed_in": "Raman and infrared", "gruneisen_parameter": 1.87, "slope_cm-1_per_GPa": 9.0, "kinetic_energy_and_motion": "B 86%; stretches B–S"}, {"frequency_cm-1": 564, "symmetry": "B", "allowed_in": "Raman and infrared", "gruneisen_parameter": 1.99, "slope_cm-1_per_GPa": 9.7, "kinetic_energy_and_motion": "B 82%, S 18%; stretches B–S"}, {"frequency_cm-1": 608, "symmetry": "A", "allowed_in": "Raman and infrared", "gruneisen_parameter": 1.28, "slope_cm-1_per_GPa": 6.7, "kinetic_energy_and_motion": "B 95%; stretches B–S and B–Se"}, {"frequency_cm-1": 636, "symmetry": "A", "allowed_in": "Raman and infrared", "gruneisen_parameter": 1.28, "slope_cm-1_per_GPa": 7.0, "kinetic_energy_and_motion": "B 87%; stretches B–S"}, {"frequency_cm-1": 643, "symmetry": "B", "allowed_in": "Raman and infrared", "gruneisen_parameter": 1.2, "slope_cm-1_per_GPa": 6.7, "kinetic_energy_and_motion": "B 85%; stretches B–S"}], "bulk_modulus_GPa": 116, "percent_change_of_axes_for_1_percent_of_volume": {"a": 0.33, "b": 0.35, "c": 0.32}}, "structure": {"cell": {"a": 10.436, "b": 5.014, "c": 5.116, "beta": 118.37}, "sites": [["Cu", "4c", 0.1335, 0, 0.8728], ["B", "4c", 0.1283, 0.5226, 0.3879], ["Se", "2a", 0, 0.3104, 0], ["S", "2b", 0, 0.7168, 0.5], ["S", "4c", 0.2499, 0.7674, 0.3059]], "relaxed_in": "r²SCAN", "starting_structure": "a calculated one from the Open Quantum Materials Database"}, "ground_state": {"method": "r²SCAN", "program": "dft", "energy_above_hull_meV_per_atom": 21, "magnetic_order": "none"}, "notes_on_the_results": {"notes": ["A separate calculation of its harmonic spectrum, by frozen waves, found no imaginary mode at its own wavevectors."]}, "run_times": {"this_property": ["r²SCAN relaxation in a fixed cell, 7 runs (8 atoms, 320 k-points): from 7 s (1 step) to 18 s (5 steps) on 16 vCPUs (AMD EPYC), summing to 88 s.", "r²SCAN DFPT Γ-point phonons with their ground state, 3 runs (8 atoms, 128 k-points): 18 to 20 s each on 16 vCPUs (AMD EPYC), summing to 57 s.", "Together these used 39 vCPU-minutes."]}}